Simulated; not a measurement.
{"formula": "Y3Ir2PtIn2Sn", "space_group": "Amm2", "property": "Mössbauer parameters", "of": {"nucleus": "193Ir"}, "method": {"name": "r²SCAN", "program": "dft", "known_error": "These runs use's own PAW data, which differ from the ground state's."}, "notes": ["Spin–orbit coupling is left out, which can move the gradients at and beside Ir, Pt, In and Sn. In our tests it moved some heavy elements' by next to nothing, and Bi's in Bi₂Se₃ by over half."], "structure": {"cell": {"a": 3.906, "b": 13.077, "c": 7.511}, "sites": [["Y", "2a", 0, 0, 0], ["Y", "4d", 0, 0.2041, 0.3887], ["Ir", "4e", 0.5, 0.1647, 0.0969], ["Pt", "2a", 0, 0, 0.5908], ["In", "4e", 0.5, 0.1312, 0.7238], ["Sn", "2b", 0.5, 0, 0.3333]], "relaxed_in": "r²SCAN", "starting_structure": "a calculated one from the Open Quantum Materials Database"}, "values": {"sites": {"Ir": {"isomer_shift_mm_per_s": 1.07, "quadrupole_splitting_mm_per_s": 5.44, "Vzz_1e21_V_per_m2": 34.8, "asymmetry": 0.29, "Vzz_axis": "along a"}}}, "ground_state": {"method": "r²SCAN", "program": "dft", "energy_above_hull_meV_per_atom": 20, "magnetic_order": "none"}, "notes_on_the_results": {"notes": ["The parameters are for atoms at rest. Velocities are for the γ ray of 73 keV. The splitting has the sign of eQVzz, for the ground level's tabulated quadrupole moment Q of +751 mb (Stone, IAEA, INDC(NDS)-0833, 2021).", "By Löwdin's projections in the DFT code, Ir's d orbitals hold 8.22 electrons, and dxy + dx²−y² − (dxz + dyz)/2 − dz² is −0.04, with z along the axis of Vzz. These counts move charge from anions to cations, so they compare only between sites with like neighbours, and to about 0.03 electron. A positive imbalance makes Vzz more positive, but uneven p orbitals, which aren't counted, often outweigh it.", "The isomer shift is against Ir metal, from the density at the nucleus by a straight line that is fitted to the measured shifts of 7 sites. So few sites make the known error itself unsure, and five of them are complex ions, which we calculated in salts of our own choice."]}, "run_times": {"this_property": ["r²SCAN single point with electric field gradients (9 atoms, 2,112 k-points): 4.8 min on 4 vCPUs (Intel Xeon).", "r²SCAN single point with electric field gradients on a coarser k-mesh as a check (9 atoms, 1,040 k-points): 88 s on 4 vCPUs (Intel Xeon).", "r²SCAN single point (9 atoms, 480 k-points): 52 s on 4 vCPUs (AMD EPYC).", "Together these used 28 vCPU-minutes."]}}